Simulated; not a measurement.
{"property": "binding of a point defect to a dislocation", "host": "BAs", "host_structure": "zinc-blende", "dislocation": "30° Shockley partial", "burgers_vector": "1/6⟨112⟩, 1.95 Å long", "line": "⟨110⟩", "glide_plane": "{111}", "core": "As core", "form": "glide set, with its core atoms paired along the line", "defect": "interstitial O", "series": ["Interstitials at the 30° Shockley partial (As core) in BAs, by defect", "Interstitial O at the dislocations of BAs, by dislocation"], "definition": "The defect's energy in the perfect crystal less that at its best place found at the core, each over the same cell without it, so that a positive value means attraction. The defect is defined by the atoms added and removed, and may take any shape. The main value has the Fermi level at the middle of each method's own gap, and on each side the charge that HSE06 makes stable there, among those found. The cores' own bands keep their filling.", "cell": "A periodic cell of 576 atoms, 13.5 Å long along the line, has two straight dislocations of opposite sign, joined by a ribbon of intrinsic stacking fault. Each lies 16 Å from the nearest other, and the cell was strained to cancel its mean stress, except along the line. The two cores are chemically unlike, and can carry opposite charges, which shifts each one's electrostatic potential. One dislocation takes the defect.", "method": "Plane-wave PAW DFT in our DFT code, at 0 K, with no vibrations or spin–orbit coupling. Every run has a cutoff of 330 eV (the middle of its fade, and below the program's default for many elements), with our DFT code's larger frozen core for As, and Gaussian smearing of 0.01 eV. r²SCAN relaxed the structures, at its own lattice. The values in HSE06 and a dielectric-dependent r²SCAN hybrid (10.7% exact exchange, which is 1/ε∞ in r²SCAN) are single points on those. Each supercell's energy follows our DFT code's search for lower electronic states, magnetic ones included. The reference is a perfect supercell of 576 atoms with the same length along the line. Forces are under 0.02 eV/Å, at the k-point (¼, ¼, ¼). Charged cells have Kumagai and Oba's correction, with r²SCAN's static permittivity (a mean of 9.4), and the two cells are aligned by the potential at the atoms farthest from the cores. A charge counts only where our own test finds its carriers bound to the defect, and not spread through the cell or along a core. A carrier that only a hybrid's own relaxation would trap is missed.", "search": "At the core the learned potential PET-MAD made 96 relaxations, from unlike hollows and other places and from random leaps. At each charge of the main search another learned potential relaxed 76 starts. In 96 more in all, the interstitial had changed places with a near atom. DFT relaxed 10 structures: the lowest of those, and at other charges its own lowest and some with a bond opened. The perfect crystal was searched likewise, with 3 in DFT.", "known_errors": "This kind of calculation missed its small check against measurements. In Si, r²SCAN binds neutral O 44% and neutral B 90% more strongly than measured, and neutral Au 53% more weakly, though measurements average over sites. A weaker check of sites, mostly against images of nitride alloys, passed with 9 of 10: in eight cases in GaN, AlN and diamond (four from one experiment) r²SCAN puts the solute on the observed side of the core, as its size alone would, and in GaN it picks the dislocation that gathers more Al, but not the one that gathers more Mg. Binding energies in other hosts, and the charge levels, are unchecked. In 15 repeats, a cell with 1.8 times the atoms changed r²SCAN's binding by 0.025 eV (3%) on average, and by up to 0.08 eV (20%) for a charged dopant in GaAs. In 5, a longer line changed it by 0.016 eV (1%) on average. In 29 random cases, two searches from different seeds, one twice as wide and neither with exchanges of atoms, gave main values within 0.05 eV in 25. For a vacancy and an interstitial in SiC they differed by 0.6 and 0.7 eV (19 and 66%). In 6 cases the energy at some charge differed by over 0.1 eV, so the other charges and the levels are less sure. On 67 bindings in 14 semiconductors, r²SCAN in VASP differed by 0.024 eV (2%) on average, and at most by 0.18 eV (43%), for Cu in InP. That leaves out five in which VASP ended in another spin state, and those in which it gave no value. In 58 tests of r²SCAN, PBEsol and RPBE on small cells, these settings gave forces within 0.5% of those at 600 eV with the default cores.", "doubts": ["Some of these results are doubtful; see the notes after them."], "charge": {"at_the_core": 0, "in_the_perfect_crystal": 0}, "binding_energy_eV": {"r²SCAN": 1.77, "HSE06": 1.78, "dielectric-dependent r²SCAN hybrid": 1.8}, "agreement": "All find attraction. They span 0.03 eV, or 2% of their mean size.", "by_charge": {"+2": {"r²SCAN at the core": "leaves holes in a band", "r²SCAN in the perfect crystal": "not calculated"}, "0": {"r²SCAN at the core": "1 B + 1 As at 1.40–1.76 Å, 0.0 μB", "r²SCAN in the perfect crystal": "1 B + 1 As at 1.38–1.72 Å, 0.0 μB", "binding_eV": {"r²SCAN": 1.77, "HSE06": 1.78}}, "−1": {"r²SCAN at the core": "leaves electrons in a band", "r²SCAN in the perfect crystal": "not calculated"}, "−2": {"r²SCAN at the core": "2 B at 1.39–1.41 Å, 0.0 μB, but not stable while the clean core is neutral, so the core itself may hold these carriers", "r²SCAN in the perfect crystal": "leaves electrons in a band"}}, "charge_levels": {"about": "Transitions between the charges that count, in eV above the perfect crystal's valence edge, so with no shallow, hydrogen-like ones. HSE06 has only the charges that r²SCAN makes stable in or near its gap, at the core or in the crystal. The core's are given only within the window in which the clean core stays neutral, as judged by the clean array's bands and by opening a bond to trap two carriers.", "r²SCAN": {"crystal's_gap": 1.4, "in_the_perfect_crystal": "none found", "window": [0.11, 0.7], "at_the_core": "none found", "binding_eV_with_the_Fermi_level_at_the_window's_ends": [1.77, 1.77]}, "HSE06": {"crystal's_gap": 1.84, "in_the_perfect_crystal": "none found", "window": [0.12, 1.16], "at_the_core": "none found", "binding_eV_with_the_Fermi_level_at_the_window's_ends": [1.78, 1.78]}}, "by_place": {"about": "r²SCAN's binding at each unlike place that it relaxed, with the charge 0 there and in the perfect crystal.", "columns": ["x from the core's middle (Å)", "y", "the clean site's volume (% over the crystal's)", "nearest atoms", "binding (eV)"], "rows": [[0.5, 1.9, 5.7, "1 B + 1 As at 1.40–1.76 Å", 1.77], [0.5, 1.9, 4.4, "1 B + 1 As at 1.40–1.76 Å", 1.75], [0.5, 2.6, 5.4, "2 B at 1.39–1.41 Å", 1.75], [-0.4, 1.9, 3.5, "1 B + 1 As at 1.40–1.77 Å", 1.42], [-0.4, 1.9, 4.9, "1 B + 1 As at 1.39–1.76 Å", 1.31]]}, "structures_in_r²SCAN": {"about": "Of the main states. Atoms are given in Å from the guest, with z along the line, and at the core y normal to {111}. The crystal's nearest neighbours are 2.07 Å apart. An interstitial's clean site is the six nearest atoms of the clean cell. A Löwdin charge depends on its basis, and suits only a comparison of the two places.", "clean_core": {"period_ang": 6.77, "in_6.77_ang_of_line": {"rings_of_3_4_5_or_7_atoms": {"5": 3}, "atoms_without_their_four_usual_neighbours": {"As bonded to 1 As and 3 B": 2}}, "shortest_and_longest_bonds_ang": {"B–As": [2.01, 2.19], "As–As": [2.6, 2.6]}, "least_and_greatest_bond_angle_deg": [93, 125]}, "at_the_core": {"ang_from_the_core's_middle": 2.0, "side": "away from the extra half-plane (stretched)", "clean_site's_Voronoi_volume_percent_over_the_crystal's": 5.7, "electron's_potential_energy_at_the_clean_site_over_the_far_atoms'_eV": -0.4, "nearest_atoms": "1 B + 1 As at 1.40–1.76 Å", "host_atoms_that_moved_over_0.3_bonds": 0, "Lowdin_charge_e": -0.58, "moment_added_to_the_cell_muB": 0.0, "atoms": ["O 0.00 0.00 0.00", "B -0.24 0.84 -1.09", "As 1.19 0.03 1.30", "As -2.23 0.23 -1.36", "B 1.26 -1.99 1.43", "As 0.99 0.20 -2.57", "B -0.03 0.84 2.64", "As -2.07 0.21 2.15", "B 1.25 -1.85 -2.15", "As -0.09 2.95 -0.95", "B -3.08 0.92 0.43", "B 3.03 0.89 1.02", "B -2.33 -1.85 -1.60", "As 2.17 -2.56 -0.38", "As -0.58 -2.75 1.98", "B -2.38 -1.85 1.87", "As -0.56 -2.73 -2.22"]}, "in_the_perfect_crystal": {"nearest_atoms": "1 B + 1 As at 1.38–1.72 Å", "host_atoms_that_moved_over_0.3_bonds": 0, "Lowdin_charge_e": -0.59, "moment_added_to_the_cell_muB": 0.0, "relaxation_volume_from_the_cell's_pressure_ang3": 12.5, "atoms": ["O 0.00 0.00 0.00", "B 1.13 0.66 -0.42", "As -1.62 -0.27 -0.49", "As 2.03 -0.07 1.28", "B -1.29 -2.28 -0.50", "B -2.30 0.56 1.24", "As 0.89 2.70 -0.49", "As 1.87 -0.08 -2.20", "B 1.82 -2.14 1.20", "B 0.85 0.59 2.87", "As -0.18 -2.82 1.18", "As -1.14 -0.11 2.85", "B -2.19 0.59 -2.23", "B 1.79 -2.16 -2.16", "B -0.15 3.33 1.20", "As -0.19 -2.85 -2.17", "As -2.13 2.63 1.19"]}}, "notes_on_the_results": {"doubts": ["In r²SCAN the clean cell would itself take up charge at that Fermi level, so the neutral line isn't the true reference there."]}, "run_times": ["r²SCAN relaxation of the host alone in the dipole's cell, with a search for lower electronic states, in our DFT code (576 atoms): 33 s on one H100.", "a search of a defect's sites and shapes, with the learned potential PET-MAD, 2 runs (576 atoms): 491 to 495 s each on 16 vCPUs (AMD EPYC).", "r²SCAN relaxation of the defect in the dipole's cell, with a search for lower electronic states, in our DFT code, 10 runs (577 atoms): 21 to 86 s each on one H100.", "relaxations with a learned potential, and not DFT, 10 runs (577 atoms): 7 to 19 s each on one shared H100.", "r²SCAN relaxation of the host after the guest has left, in the dipole's cell, with a search for lower electronic states, in our DFT code (576 atoms): 30 s on one H100.", "HSE06 single point of the defect in the dipole's cell, with a search for lower electronic states, in our DFT code, 2 runs (577 atoms): 38 s each on one H100.", "HSE06 single point of the host alone in the dipole's cell, with a search for lower electronic states, in our DFT code (576 atoms): 39 s on one H100.", "r²SCAN relaxation of carriers that the clean core traps, in the dipole's cell, with a search for lower electronic states, in our DFT code, 2 runs (576 atoms): 25 to 28 s each on one H100.", "HSE06 single point of carriers that the clean core traps, in the dipole's cell, with a search for lower electronic states, in our DFT code (576 atoms): 38 s on one H100.", "dielectric-dependent r²SCAN hybrid single point of the defect in the dipole's cell, with a search for lower electronic states, in our DFT code (577 atoms): 45 s on one H100.", "dielectric-dependent r²SCAN hybrid single point of the host alone in the dipole's cell, with a search for lower electronic states, in our DFT code (576 atoms): 48 s on one H100.", "r²SCAN relaxation of the host alone in the perfect supercell, with a search for lower electronic states, in our DFT code (576 atoms): 20 s on one H100.", "r²SCAN relaxation of the defect in the perfect supercell, with a search for lower electronic states, in our DFT code, 3 runs (577 atoms): 23 to 26 s each on one H100.", "HSE06 single point of the defect in the perfect supercell, with a search for lower electronic states, in our DFT code (577 atoms): 38 s on one H100.", "HSE06 single point of the host alone in the perfect supercell, with a search for lower electronic states, in our DFT code (576 atoms): 38 s on one H100.", "dielectric-dependent r²SCAN hybrid single point of the defect in the perfect supercell, with a search for lower electronic states, in our DFT code (577 atoms): 47 s on one H100.", "dielectric-dependent r²SCAN hybrid single point of the host alone in the perfect supercell, with a search for lower electronic states, in our DFT code (576 atoms): 47 s on one H100."]}